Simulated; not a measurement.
{"fragment": "CH2CH2I", "formula": "C2H4I", "covered_by": "CH2CHCH2*, 3 in the cell, or 3.0 a nm²", "face": "Rh(111)", "about": "Part of a network of reactions for the thermal atomic layer deposition of Rh on itself. The slab was cut from the crystal at rev-vdW-DF2's lattice (a = 3.811 Å), and is 6.6 Å thick, with its lowest 50% of atoms held. In rev-vdW-DF2's tests of this slab with Cl, CO and an adatom, a finer k-mesh than the energies' moved an energy of adsorption by up to 0.01 eV (0.6%), a wider cell (where the site was the same) by 0.04 eV (2.1%), and more held layers by 0.06 eV (3.0%), where the percentages are of those energies' mean size. The clean slab has no moment in rev-vdW-DF2, but r²SCAN+rVV10 has a magnetic state that is 3 meV an atom lower, which isn't used.", "method": "Plane-wave PAW DFT in our DFT code. rev-vdW-DF2 made the structures and vibrations, from starts that learned potentials proposed, and r²SCAN+rVV10, optB88-vdW and RPBE are single points on those structures. optB88-vdW is close kin to rev-vdW-DF2, so their agreement shows little. RPBE has no dispersion, so it binds large fragments too weakly, to the slab and to each other. A star marks what is adsorbed. Energies are electronic, with no zero-point energy unless they say so. PET-MAD ran with D3 dispersion. The slab is Rh64, with its lowest 32 atoms held, in a cell of 1.01 nm² by 25 Å, with a dipole correction. Its k-mesh is 2×2 shifted for structures and 3×3 shifted for energies, which are extrapolated from a Gaussian smearing of 0.2 eV. Each energy had a search for lower electronic states. rev-vdW-DF2's also tested for a magnet, and the other methods have spin only where it found one. In a bond or a structure the slab's atoms are marked (s) and the layer's (l), and z is from the slab's highest atom under the layer alone. Atoms count as bonded within 1.22 times the sum of their covalent radii plus 0.1 Å, and hollows of different stacking aren't told apart. Wavenumbers are with the slab held still, so by the reduced mass the stretch of a bond to one of its atoms is too low, by up to about half where that atom is much the lighter. The layer is held still too, so the stretch of a heavy atom's bond to one of its light atoms can be several times too low. The layer's copies are spectators, and whatever the equation names is added to them. Every structure has that same count, which stay whole on the slab but are arranged anew, and its energy is taken against the layer alone, as its own search arranged it, which needn't be the lowest way. What is added can squeeze the spectators into the rest of a small cell, which can cost more than on a wide face at this coverage. Only a metal atom that is added, bare or in a complex, may bond to spectators, and not if one of its ligands is their like. Any other bond to one counts as another species, and so as another step. Whether such a layer would form, or last at a process's temperature, isn't tested here.", "the_layer_alone_in_rev-vdW-DF2": {"copies_by_their_bonds": {"C to 1 Rh (×3)": 3}}, "known_errors": ["Against 9 binding energies of H, O and small molecules on Ru, Rh and Ir, derived from measurements, the mean absolute error was 0.33 eV (29% of the mean size) in rev-vdW-DF2, 0.49 (43%) in r²SCAN+rVV10, 0.33 (29%) in optB88-vdW and 0.29 (25%) in RPBE. In rev-vdW-DF2, all of them were too strong. RPBE's error is mostly that of NH₃ and two alkanes, which it binds too weakly or not at all. In rev-vdW-DF2, 7 differences between them of over 0.2 eV (0.61 on average) were 25% off, and 100% had the right sign. So rev-vdW-DF2 missed our pass mark (0.2 eV and 25%, with differences under 50% off and 85% right in sign). Trends between faces are barely tested. No measured case had a halogen, a precursor or a large ligand, or was on Mo or a compound.", "That check is of clean faces. Among spectators only two values were checked, water's binding among O on Ru and CO's barrier to burning among O on Rh (with 0.44 of a layer, against the measured 0.5), and the mean absolute error was 0.18 eV (20% of the mean size) in rev-vdW-DF2, 0.33 (37%) in r²SCAN+rVV10, 0.18 (21%) in optB88-vdW and 0.27 (30%) in RPBE. These are too few for a pass.", "A lower arrangement may exist. A fragment that is no step's reactant has seldom had such a start.", "Of 161 random states and tops on covered faces, a search twice as long from another seed found one lower by over 0.1 eV for 29 (18%), by 1.12 eV at most, and only a higher one for 25. It found one for 1 of the 2 that had none.", "In 14 random cases with no spin in the narrower cells, VASP's r²SCAN+rVV10 gave the saddles' heights over their two ends within 0.008 eV of this program's on average (1.0% of their mean size), and 0.04 eV at worst."], "search": "The learned potential PET-MAD relaxed 72 starts, and then 32 changes to the lowest. Some were set aside, as it broke up (21 starts); it bonded to a spectator (5 starts). Another learned potential relaxed the lowest again. DFT relaxed 5 of the proposed structures.", "reaction": "2 CH4(g) + HI(g) → CH2CH2I* + 2.5 H2(g)", "its_energy_eV": {"covered": {"rev-vdW-DF2": 1.06, "r²SCAN+rVV10": 1.0, "optB88-vdW": 1.08, "RPBE": 3.16, "range": "2.16 eV, 137% of their mean size (0.08 eV without RPBE)", "signs": "agree"}}, "in_rev-vdW-DF2": {"bonded": "C to 1 Rh; I to 3 Rh", "bonds_to_the_slab_Å": {"C1–Rh(s)": [2.13], "I7–Rh(s)": [2.65, 2.71, 2.89]}, "own_bonds_Å": {"C1–H2": 1.1, "C1–H3": 1.11, "C1–C4": 1.47, "C4–H5": 1.1, "C4–H6": 1.1, "C4–I7": 2.34}, "bader_charge_e": -0.03, "bader_charges_e": {"C1": -0.11, "H2": -0.0, "H3": 0.01, "C4": -0.12, "H5": 0.03, "H6": 0.03, "I7": 0.13}, "work_function_eV": {"the_layer_alone": 4.13, "with_it": 3.94}, "wavenumbers_cm-1": "65 75 108 110 176 225 322 429 556 713 908 942 1024 1050 1194 1376 1404 2854 2962 2974 3051", "to_the_nearest_spectators_Å": ["I7–H(l) 2.84", "I7–H(l) 2.93", "I7–H(l) 3.11"], "structure_Å": "C1 0.00 0.00 2.07; H2 -1.06 0.09 2.35; H3 0.50 0.98 2.18; C4 0.69 -1.00 2.90; H5 1.78 -1.04 2.82; H6 0.33 -1.11 3.93; I7 0.13 -3.11 2.04; Rh(s) 0.05 -0.20 -0.05; Rh(s) 1.43 -2.54 -0.19; Rh(s) 0.06 -4.91 -0.21; Rh(s) -1.33 -2.55 -0.17; H(l) 2.34 -4.85 2.40; H(l) -0.60 -5.93 2.31; H(l) -2.89 -2.51 2.49"}, "notes": ["On the clean face it relaxed to C2H4* + I*."], "doubts": ["Some of these results are doubtful; see the notes after them."], "notes_on_the_results": {"doubts": ["In rev-vdW-DF2 2 of 5 starts of CH2CH2I* didn't stay as they were. The lowest of those became C2H4* + I*, 1.06 eV below the given state, which may be short-lived."]}, "run_times": ["a search for a fragment's layers with the learned potential PET-MAD (136 atoms): 3,012 s on 16 vCPUs (AMD EPYC).", "anneals by molecular dynamics, and relaxations with a learned potential, and not DFT (88 atoms): 107 s on one shared H100.", "relaxations with a learned potential, and not DFT, 2 runs (88 to 95 atoms): 1 to 3 s each on one shared H100.", "rev-vdW-DF2 relaxation of a slab in our DFT code, 10 runs (88 to 95 atoms): 83 to 1,088 s each on 16 vCPUs (AMD EPYC, Intel Xeon).", "rev-vdW-DF2 single point on a slab in our DFT code, with a search for lower electronic states, 3 runs (88 to 95 atoms): 38 to 322 s each on 16 vCPUs (AMD EPYC).", "a search for a fragment's poses with the learned potential PET-MAD (71 atoms): 422 s on 16 vCPUs (AMD EPYC).", "a search for a fragment's poses among spectators with the learned potential PET-MAD (95 atoms): 607 s on 16 vCPUs (Intel Xeon).", "r²SCAN+rVV10 single point on a slab in our DFT code, with a search for lower electronic states, 2 runs (88 to 95 atoms): 129 to 153 s each on 16 vCPUs (AMD EPYC).", "optB88-vdW single point on a slab in our DFT code, with a search for lower electronic states, 2 runs (88 to 95 atoms): 55 to 70 s each on 16 vCPUs (AMD EPYC).", "RPBE single point on a slab in our DFT code, with a search for lower electronic states, 2 runs (88 to 95 atoms): 44 to 48 s each on 16 vCPUs (AMD EPYC).", "rev-vdW-DF2 force constants of an adsorbate by finite differences in our DFT code, 2 runs (95 atoms): 239 to 450 s each on 16 vCPUs (AMD EPYC)."]}